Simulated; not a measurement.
{"formula": "KI", "space_group": "Fm-3m", "property": "the elastic constants, and the bulk, shear and Young's moduli", "method": {"name": "small strains, starting from the crystal as relaxed in PBE+D3", "program": "our DFT code", "run_in": "PBE+D3", "as_run": ["Our DFT code strained the relaxed crystal, in PBE+D3."], "in_general": "The cell is strained slightly along each independent direction, its atoms are relaxed, and the elastic constants are read from the stresses, in the ground state's own method and magnetic order. The moduli are Hill's means for a dense polycrystal at 0 K. They say how a perfect crystal gives at first, and nothing of when it yields or breaks. Our DFT code, VASP or ABINIT gives the forces and stresses, and our own scripts fit the constants to them. Outside our DFT code they also relax the atoms, and they correct VASP's stress for its cutoff."}, "notes": ["Our DFT code strained the relaxed crystal, in PBE+D3."], "caution": "Some of these results are doubtful; see the notes after them.", "values": {"bulk_modulus_in_GPa": 13, "shear_modulus_in_GPa": 6, "Young's_modulus_in_GPa": 17}, "structure": {"cell": {"a": 7.005}, "sites": [["K", "4a", 0, 0, 0], ["I", "4b", 0.5, 0.5, 0.5]], "relaxed_in": "PBE+D3", "starting_structure": "a measured one from the Crystallography Open Database"}, "notes_on_the_results": {"notes": ["Elastic constants in GPa (atoms relaxed under strains of about 1%): C₁₁ = 33.6, C₁₂ = 2.8, C₄₄ = 3.3.", "A polycrystal, by Hill's mean: bulk modulus 13.1 GPa, shear modulus 6.5 GPa, Young's modulus 16.7 GPa, Poisson's ratio 0.29. The crystal is so anisotropic that the mean is only a rough guide, since Reuss's and Voigt's bounds put the shear modulus between 4.8 and 8.1 GPa."]}, "run_times": {"this_calculation": ["Our DFT code, PBE+D3 relaxation in a fixed cell for the elastic constants, 2 runs (2 atoms, 6×6×6 k-mesh, 1 step): 6 to 10 s each on 4 vCPUs (Intel Xeon)."]}}